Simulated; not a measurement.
{"formula": "Pt2Ge3", "space_group": "Pnma", "property": "Seebeck coefficient against doping and temperature", "of": {"carriers": "electrons"}, "method": {"name": "Boltzmann equation at a constant relaxation time, on HSE06's bands with spin–orbit coupling, as our own script fitted them to its levels and r²SCAN's", "program": "Our DFT code and BoltzTraP2 26.3.1", "known_error": "In our tests on five undoped semimetals at 300 K, it had the wrong sign in two, and missed the measured coefficients by 8 to 79 μV/K, while it gave another, Fe₂VAl, a false gap of about 1 eV. In later tests with our DFT code on ScAs and WSi₂, whose bands overlap by over 1 eV, it had the right signs, and missed their small coefficients by up to 7 μV/K. Our only test on a doped crystal whose bands overlap by over 0.1 eV in r²SCAN was Cu₃SbSe₄, which is really a semiconductor, and there it missed measured coefficients by up to 370 μV/K."}, "notes": ["Each mass is that of one parabolic band with as many electrons and the same conductivity or Seebeck coefficient. Those are of the electrons alone, and count the undoped crystal's own among them. The Seebeck mass is null where no such band was found.", "The values without an axis are for grains of all orientations side by side.", "While one sign of carrier conducts, the coefficient depends on how the relaxation time changes with energy, and not on its length. The second set of values has scattering in proportion to the density of states, which in doped crystals missed measurements by more, nearly always falling short, and sometimes had the wrong sign. Among undoped semimetals it had the measured sign in CoSi, NbP, NbAs, TaAs and ScAs, but on r²SCAN's bands not in Fe₂VAl.", "Doping only moves the Fermi level in the static crystal's bands, which is crude at 10²¹ per cm³. Phonon drag and polarons are left out, and whether the crystal can be so doped or so heated isn't calculated."], "caution": "Some of these results are doubtful; see the notes after them.", "structure": {"cell": {"a": 16.414, "b": 3.452, "c": 6.212}, "sites": [["Pt", "4c", 0.0067, 0.25, 0.1964], ["Pt", "4c", 0.3295, 0.25, 0.2077], ["Ge", "4c", 0.0707, 0.25, 0.5621], ["Ge", "4c", 0.2682, 0.25, 0.8401], ["Ge", "4c", 0.3883, 0.25, 0.5885]], "relaxed_in": "r²SCAN", "starting_structure": "a calculated one from the Materials Project"}, "values": {"seebeck_coefficient_microvolt_per_K": null}, "ground_state": {"method": "r²SCAN", "program": "our DFT code", "energy_above_hull_meV_per_atom": 0, "magnetic_order": "none"}, "notes_on_the_results": {"notes": ["The interpolation misses further points by about 17 meV and puts a band edge 41 meV beyond every calculated level, which is more than our check allows. So the figures are only a guide, and aren't counted as this crystal's values.", "The bands are r²SCAN's, corrected by a fit to HSE06's own levels at 36 k-points. Near the edges the fit misses a point that is left out of it by about 5 meV, on average.", "The bands have an overlap of 3.03 eV, against an overlap of 2.60 eV in r²SCAN with spin–orbit coupling. A narrow gap or an overlap can change much with the method, and these results with it. HSE06 was made self-consistent on a thin k-mesh, which can widen a narrow gap by about 0.05 eV.", "Within 0.3 eV of their bottom, the conduction bands have minima at a point near k = (0, 0.5, 0.03) (one valley). Here k is in the reciprocal axes of the conventional cell. Valleys with a barrier of under 15 meV between them count as one.", "BoltzTraP2 interpolated the bands from 670 k-points that symmetry leaves distinct, and misses further points in and around the overlap by about 17 meV.", "If the real crystal has a gap, even HSE06 may leave it too narrow or closed, since the structure was relaxed without one, which can move the bonds that set it.", "The undoped crystal's own electrons and holes change the coefficient by 10 μV/K or more up to 10²¹ per cm³ at 300 K, up to 10²¹ at 600 K and up to 10²¹ at 900 K, and the second set's often at heavier doping and lower temperature too. Those values hang on the overlap, and on giving electrons and holes the same relaxation time.", "The undoped values hang on the overlap, and the coefficient above all on the assumption that electrons and holes have the same relaxation time.", "The highest power factor is sought among the dopings of 10¹⁷ to 10²¹ per cm³ that give the coefficient the carriers' own sign, and leave the Fermi level within 0.5 eV of the overlap. At 600 and 900 K it is still rising at one of those limits. At 300, 600 and 900 K its coefficient is under 100 μV/K in size, so the carriers' own conduction of heat would leave a poor thermoelectric.", "The remaining notes are on the crystal's structure and ground state.", "An estimate puts this formula's other structure higher. It rests on a stored DFT result in ABINIT's r²SCAN, shifted by a fit to the scale of our DFT code's r²SCAN. Only the shift depends on a structure that a learned potential relaxed."]}, "run_times": {"this_property": ["Our DFT code, r²SCAN+SOC single point with band energies, 19 runs (20 atoms, 160 k-points): from 76 s (bands at 6 k-points) to 2.1 min (bands at 48 k-points) on 16 vCPUs (AMD EPYC), summing to 33 min.", "Gaussian-process model of a hybrid's correction to the bands, 3 runs: 1 s each on 4 vCPUs (AMD EPYC), summing to 3 s.", "Our DFT code, HSE06+SOC single point with band energies, 5 runs (20 atoms, 15 k-points, bands at 6 k-points, light settings): 7.0 to 7.8 min each on 32 vCPUs (AMD EPYC), summing to 37 min.", "BoltzTraP2, band interpolation and Boltzmann transport (20 atoms, 28 bands, 670 irreducible k-points): 20 s on 4 vCPUs (AMD EPYC).", "BoltzTraP2, band interpolation and search for valleys (20 atoms, 28 bands, 670 irreducible k-points): 12 s on 4 vCPUs (AMD EPYC).", "Together these used 28 vCPU-hours."]}}